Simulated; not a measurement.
{"formula": "Cs5Rb3Cl8", "space_group": "R-3m", "property": "spin–orbit splittings at the band edges", "method": {"name": "r²SCAN with spin–orbit coupling", "program": "dft", "known_error": "In our tests on 11 semiconductors with no atom heavier than tellurium, r²SCAN's split-off energies were typically 5% under the measured ones (in Carrier and Wei, arXiv:cond-mat/0403409), while its gaps are usually too narrow, and its spin splittings have had only one test against measurement (Sakano et al., arXiv:1205.3005)."}, "notes": ["The bands, and so the gap, were made self-consistent with spin–orbit coupling, with no atom moved.", "The crystal has an inversion, which with time reversal keeps every level twofold, so no band's spins are split.", "The remaining notes are on the crystal's structure and ground state.", "The gap of a halide in r²SCAN+rVV10 is typically 25 to 35% too narrow, by our tests."], "values": {"r²SCAN_gap_without_the_coupling_eV": 5.5, "r²SCAN_gap_with_the_coupling_eV": 5.44, "valence_top_at": "Γ", "conduction_bottom_at": "Γ", "valence_spin_splitting_meV": 0, "valence_spin_splitting_coefficient_α_eV_Å": 0, "conduction_spin_splitting_meV": 0, "conduction_spin_splitting_coefficient_α_eV_Å": 0}, "structure": {"cell": {"a": 9.579, "c": 23.584}, "sites": [["Cs", "3a", 0, 0, 0], ["Cs", "3b", 0, 0, 0.5], ["Cs", "9d", 0.5, 0, 0.5], ["Rb", "9e", 0.5, 0, 0], ["Cl", "6c", 0, 0, 0.2553], ["Cl", "18h", 0.1629, 0.8371, 0.5871]], "relaxed_in": "r²SCAN+rVV10", "starting_structure": "a calculated one from the Alexandria database"}, "ground_state": {"method": "r²SCAN+rVV10", "program": "dft", "energy_above_hull_meV_per_atom": 31, "magnetic_order": "none"}, "notes_on_the_results": {"notes": ["Without the coupling, the valence edge at Γ has three levels within 1.5 meV. With it, the second pair of levels there lies under 1 meV lower than the first, and the third 127 meV lower. The closest fit to one threefold level has a split-off energy of 126 meV. That doesn't count as a value, since without the coupling another level lies only 110 meV beyond them, and may be among those pairs.", "Without the coupling, the conduction edge isn't a threefold level that lies clear of the other bands, so it gets no split-off energy."]}, "run_times": {"this_property": ["r²SCAN single point, 2 runs (16 atoms): 7 s (16 k-points) and 30 s (4×4×4 k-mesh) on 4 vCPUs.", "r²SCAN single point with band energies (16 atoms, 16 k-points, bands at 26 k-points): 5 s on 16 vCPUs (AMD EPYC).", "r²SCAN single point with band energies, 3 runs (16 atoms, 16 k-points): from 7 s (bands at 4 k-points) to 12 s (bands at 15 k-points) on 4 vCPUs (AMD EPYC), summing to 27 s.", "r²SCAN+SOC single point with band energies (16 atoms, 16 k-points, with a search for the band edges over many further k-points): 16 s on 16 vCPUs (AMD EPYC).", "Together these used 9.9 vCPU-minutes."]}}